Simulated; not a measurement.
{"material": "Sn(100) on SrMoO₃(110) (cubic perovskite structure)", "family": "metal films on metallic oxides", "design": {"metal": "Sn(100)", "substrate": "SrMoO3(110)"}, "interface": "Sn(100) on SrMoO₃(110) (cubic perovskite structure)", "metal_structure": "β-tin", "model": "A clean film on a clean face, at 0 K. It is strained to a common cell with at least six of its atoms to a layer, and never to a smaller one or a multiple of that, even where the two lattices match, so it usually meets the face at many different sites. The work of adhesion is the work to part them, or twice the metal's surface energy if that is less. The contact angle follows from it by the Young–Dupré equation.", "method": "r²SCAN+rVV10 with PAW at 450 eV, in the DFT code. The learned potential PET-MAD searched for the face's reconstruction and the film's placing, and DFT relaxed the lowest that it found, with the ceramic's lower half held and the film's outer layers rigid. There is no dipole correction. Each material's crystal and surface energy, and an insulator's band edges, were calculated once beforehand, and aren't among this design's timed runs.", "check_against_measurements": {"summary": "No measurement of wetting was found for these crystals, so the values are unchecked. On insulating oxides and halides, the same method's changes were 0.73 J/m² off, against 0.84 for predicting none.", "properties": {}}, "warnings": ["This face is polar, so half of its outermost plane was moved to the slab's other side. A real one may be compensated otherwise."], "caution": "Some of these results are doubtful; see the notes after them.", "work_of_adhesion_J_per_m2": 1.06, "work_to_part_J_per_m2": 1.06, "work_to_part_before_sides_relax_J_per_m2": 1.5, "work_to_part_by_PET_MAD_J_per_m2": 0.64, "given_back_as_sides_relax_J_per_m2": {"film": 0.2, "ceramic": 0.24}, "contact_angle_degrees": 38, "metal_surface_energy_J_per_m2": 0.59, "ceramic_surface_energy_mean_of_both_faces_J_per_m2": 1.74, "first_layer_above_highest_ceramic_atom_angstrom": 2.18, "first_layer_to_nearest_ceramic_atom": {"Sn–O": {"least_angstrom": 2.26, "mean_angstrom": 3.07, "film_atoms": 12, "film_atoms_near_the_least": 3, "near_means_within_angstrom": 0.35}, "Sn–Mo": {"least_angstrom": 2.81, "mean_angstrom": 3.61, "film_atoms": 12, "film_atoms_near_the_least": 5, "near_means_within_angstrom": 0.35}, "Sn–Sr": {"least_angstrom": 3.53, "mean_angstrom": 3.76, "film_atoms": 12, "film_atoms_near_the_least": 9, "near_means_within_angstrom": 0.35}}, "in_the_top_angstrom_of_a_cell_of_the_bare_face": "1 O", "area_angstrom2": 110.9, "film_principal_strains": [0.0251, -0.0256], "angle_as_laid_between_film_shortest_in_plane_bond_and_face_shortest_repeat_degrees": 38.9, "k_mesh": [3, 2, 1], "crystals": ["SrMoO₃ is indexed in Pm-3m, with a = 3.961 Å, as DFT relaxed it. It started from the Materials Project's entry mp-18747, which PET-MAD relaxed first."], "structure_relaxed_by_PET_MAD": {"cell_angstrom": [[-5.602, -7.922, 0.0], [11.203, -3.961, 0.0], [0.0, 0.0, 29.819]], "elements": ["O", "O", "O", "O", "O", "Mo", "Mo", "Mo", "Mo", "Mo", "O", "O", "O", "O", "O", "Sr", "Sr", "Sr", "Sr", "Sr", "O", "O", "O", "O", "O", "O", "O", "O", "O", "O", "Mo", "Mo", "Mo", "Mo", "Mo", "O", "O", "O", "O", "O", "Sr", "Sr", "Sr", "Sr", "Sr", "O", "O", "O", "O", "O", "O", "O", "O", "O", "O", "Sr", "Sr", "Sr", "Sr", "Sr", "Mo", "Mo", "Mo", "Mo", "Mo", "O", "O", "O", "O", "O", "O", "O", "O", "O", "O", "Sn", "Sn", "Sn", "Sn", "Sn", "Sn", "Sn", "Sn", "Sn", "Sn", "Sn", "Sn", "Sn", "Sn", "Sn", "Sn", "Sn", "Sn", "Sn", "Sn", "Sn", "Sn", "Sn", "Sn", "Sn", "Sn", "Sn", "Sn", "Sn", "Sn", "Sn", "Sn", "Sn", "Sn", "Sn", "Sn", "Sn", "Sn", "Sn", "Sn", "Sn", "Sn", "Sn", "Sn", "Sn", "Sn", "Sn", "Sn"], "positions_angstrom": [[1.627, -7.921, 5.5], [-3.975, -7.921, 5.5], [1.627, -3.96, 5.5], [7.228, -7.921, 5.5], [7.228, -3.96, 5.5], [5.758, -7.919, 6.559], [0.156, -7.919, 6.559], [5.758, -3.958, 6.559], [0.156, -3.958, 6.559], [-5.446, -7.919, 6.559], [5.579, -5.941, 6.553], [-0.023, -5.941, 6.553], [5.579, -1.98, 6.553], [-0.023, -1.98, 6.553], [5.579, -9.902, 6.553], [2.884, -5.94, 6.534], [-2.717, -5.94, 6.534], [2.884, -1.979, 6.534], [8.486, -5.94, 6.534], [2.884, -9.901, 6.534], [1.163, -7.923, 8.249], [-4.439, -7.923, 8.249], [1.163, -3.962, 8.249], [6.764, -7.923, 8.249], [6.764, -3.962, 8.249], [4.048, -7.921, 7.737], [-1.554, -7.921, 7.737], [4.048, -3.96, 7.737], [-1.554, -3.96, 7.737], [9.649, -3.96, 7.737], [2.801, -7.922, 9.346], [-2.801, -7.922, 9.346], [2.801, -3.961, 9.346], [-2.801, -3.961, 9.346], [8.402, -3.961, 9.346], [2.801, -5.942, 9.346], [-2.801, -5.942, 9.346], [2.801, -1.981, 9.346], [8.402, -5.942, 9.346], [2.801, -9.902, 9.346], [5.602, -5.942, 9.346], [0.0, -5.942, 9.346], [5.602, -1.981, 9.346], [0.0, -1.981, 9.346], [5.602, -9.902, 9.346], [4.421, -7.951, 10.527], [-1.129, -7.923, 10.435], [4.389, -3.978, 10.488], [-1.14, -3.97, 10.419], [10.015, -3.919, 10.515], [1.561, -7.943, 10.947], [-3.992, -7.914, 10.93], [1.566, -3.953, 10.947], [7.21, -7.896, 10.935], [7.182, -3.958, 10.907], [2.737, -5.966, 12.137], [-2.829, -5.913, 12.244], [2.794, -2.064, 12.22], [8.47, -5.861, 12.202], [2.811, -9.873, 12.144], [5.607, -7.88, 12.159], [-0.114, -7.955, 12.134], [5.604, -3.982, 12.124], [-0.074, -3.946, 12.134], [11.239, -3.936, 12.162], [5.637, -5.94, 12.067], [0.029, -5.96, 12.073], [-0.027, -9.922, 12.046], [-0.003, -1.959, 12.046], [5.704, -9.864, 12.167], [3.906, -7.897, 13.174], [-1.62, -7.931, 13.111], [3.935, -4.065, 13.183], [-1.612, -3.939, 13.088], [9.566, -3.86, 13.202], [-1.746, -12.525, 15.307], [6.828, -12.008, 14.736], [0.954, -8.781, 15.163], [8.094, -9.658, 15.786], [-1.728, -15.792, 15.326], [4.413, -14.232, 15.96], [1.117, -11.933, 14.767], [-2.211, -9.595, 15.949], [3.985, -11.292, 15.356], [-0.297, -6.255, 15.745], [1.184, -15.166, 14.968], [-4.59, -11.806, 14.829], [0.834, -14.616, 18.159], [-3.661, -11.123, 18.423], [2.682, -11.979, 18.392], [-1.682, -8.359, 18.588], [4.557, -9.324, 18.413], [0.18, -5.751, 18.533], [-0.681, -11.938, 18.425], [5.695, -12.703, 18.461], [1.181, -9.301, 18.221], [7.444, -10.179, 18.51], [3.041, -6.632, 18.438], [3.722, -15.464, 18.57], [-0.385, -11.429, 21.385], [6.15, -12.089, 21.385], [1.482, -8.788, 21.385], [8.018, -9.448, 21.385], [-2.252, -14.069, 21.385], [4.283, -14.73, 21.385], [2.416, -12.419, 21.385], [-2.252, -9.118, 21.385], [4.283, -9.778, 21.385], [-0.385, -6.478, 21.385], [0.549, -15.06, 21.385], [-4.119, -11.759, 21.385], [1.016, -14.399, 24.319], [-3.652, -11.099, 24.319], [2.883, -11.759, 24.319], [-1.785, -8.458, 24.319], [4.75, -9.118, 24.319], [0.082, -5.817, 24.319], [-0.852, -12.089, 24.319], [5.684, -12.749, 24.319], [1.016, -9.448, 24.319], [7.551, -10.108, 24.319], [2.883, -6.808, 24.319], [3.816, -15.39, 24.319]]}, "structure_relaxed_by_DFT": {"cell_angstrom": [[-5.602, -7.922, 0.0], [11.203, -3.961, 0.0], [0.0, 0.0, 29.819]], "elements": ["O", "O", "O", "O", "O", "Mo", "Mo", "Mo", "Mo", "Mo", "O", "O", "O", "O", "O", "Sr", "Sr", "Sr", "Sr", "Sr", "O", "O", "O", "O", "O", "O", "O", "O", "O", "O", "Mo", "Mo", "Mo", "Mo", "Mo", "O", "O", "O", "O", "O", "Sr", "Sr", "Sr", "Sr", "Sr", "O", "O", "O", "O", "O", "O", "O", "O", "O", "O", "Sr", "Sr", "Sr", "Sr", "Sr", "Mo", "Mo", "Mo", "Mo", "Mo", "O", "O", "O", "O", "O", "O", "O", "O", "O", "O", "Sn", "Sn", "Sn", "Sn", "Sn", "Sn", "Sn", "Sn", "Sn", "Sn", "Sn", "Sn", "Sn", "Sn", "Sn", "Sn", "Sn", "Sn", "Sn", "Sn", "Sn", "Sn", "Sn", "Sn", "Sn", "Sn", "Sn", "Sn", "Sn", "Sn", "Sn", "Sn", "Sn", "Sn", "Sn", "Sn", "Sn", "Sn", "Sn", "Sn", "Sn", "Sn", "Sn", "Sn", "Sn", "Sn", "Sn", "Sn"], "positions_angstrom": [[1.627, -7.921, 5.5], [-3.975, -7.921, 5.5], [1.627, -3.96, 5.5], [7.228, -7.921, 5.5], [7.228, -3.96, 5.5], [5.758, -7.919, 6.559], [0.156, -7.919, 6.559], [5.758, -3.958, 6.559], [0.156, -3.958, 6.559], [-5.446, -7.919, 6.559], [5.579, -5.941, 6.553], [-0.023, -5.941, 6.553], [5.579, -1.98, 6.553], [-0.023, -1.98, 6.553], [5.579, -9.902, 6.553], [2.884, -5.94, 6.534], [-2.717, -5.94, 6.534], [2.884, -1.979, 6.534], [8.486, -5.94, 6.534], [2.884, -9.901, 6.534], [1.163, -7.923, 8.249], [-4.439, -7.923, 8.249], [1.163, -3.962, 8.249], [6.764, -7.923, 8.249], [6.764, -3.962, 8.249], [4.048, -7.921, 7.737], [-1.554, -7.921, 7.737], [4.048, -3.96, 7.737], [-1.554, -3.96, 7.737], [9.649, -3.96, 7.737], [2.801, -7.922, 9.346], [-2.801, -7.922, 9.346], [2.801, -3.961, 9.346], [-2.801, -3.961, 9.346], [8.402, -3.961, 9.346], [2.801, -5.942, 9.346], [-2.801, -5.942, 9.346], [2.801, -1.981, 9.346], [8.402, -5.942, 9.346], [2.801, -9.902, 9.346], [5.602, -5.942, 9.346], [0.0, -5.942, 9.346], [5.602, -1.981, 9.346], [0.0, -1.981, 9.346], [5.602, -9.902, 9.346], [4.413, -7.948, 10.495], [-1.144, -7.91, 10.423], [4.381, -3.968, 10.451], [-1.17, -3.972, 10.413], [10.004, -3.929, 10.467], [1.575, -7.942, 10.955], [-3.997, -7.914, 10.931], [1.575, -3.957, 10.95], [7.202, -7.906, 10.941], [7.184, -3.962, 10.913], [2.781, -5.957, 12.16], [-2.798, -5.926, 12.178], [2.825, -2.036, 12.189], [8.471, -5.886, 12.172], [2.846, -9.9, 12.118], [5.623, -7.891, 12.167], [-0.044, -7.95, 12.139], [5.634, -3.971, 12.151], [-0.014, -3.962, 12.152], [11.269, -3.954, 12.186], [5.676, -5.936, 12.043], [0.109, -5.953, 12.078], [0.031, -9.929, 12.014], [0.061, -1.964, 12.034], [5.745, -9.874, 12.15], [3.956, -7.913, 13.127], [-1.604, -7.915, 13.028], [3.972, -4.031, 13.113], [-1.598, -3.952, 13.02], [9.612, -3.898, 13.126], [-1.708, -12.528, 15.362], [6.877, -11.98, 14.717], [0.937, -8.761, 15.023], [8.119, -9.604, 15.71], [-1.711, -15.897, 15.382], [4.402, -14.249, 15.951], [1.148, -11.894, 14.74], [-2.11, -9.54, 15.884], [4.016, -11.304, 15.399], [-0.268, -6.224, 15.703], [1.17, -15.08, 14.988], [-4.542, -11.755, 14.831], [1.023, -14.41, 18.009], [-3.556, -11.021, 18.378], [2.841, -11.854, 18.318], [-1.603, -8.261, 18.501], [4.667, -9.205, 18.325], [0.29, -5.697, 18.454], [-0.739, -12.009, 18.34], [5.661, -12.832, 18.42], [1.102, -9.431, 18.058], [7.409, -10.258, 18.392], [3.062, -6.7, 18.258], [3.707, -15.612, 18.497], [-0.369, -11.451, 21.248], [6.166, -12.111, 21.248], [1.498, -8.811, 21.248], [8.033, -9.471, 21.248], [-2.236, -14.092, 21.248], [4.299, -14.752, 21.248], [2.432, -12.441, 21.248], [-2.236, -9.141, 21.248], [4.299, -9.801, 21.248], [-0.369, -6.5, 21.248], [0.564, -15.082, 21.248], [-4.104, -11.781, 21.248], [1.031, -14.422, 24.181], [-3.637, -11.121, 24.181], [2.898, -11.781, 24.181], [-1.77, -8.48, 24.181], [4.766, -9.141, 24.181], [0.098, -5.84, 24.181], [-0.836, -12.111, 24.181], [5.699, -12.772, 24.181], [1.031, -9.471, 24.181], [7.567, -10.131, 24.181], [2.899, -6.83, 24.181], [3.832, -15.412, 24.181]]}, "notes_on_the_results": {"known_limit": "There is no Hubbard U, and no spin unless the metal is a magnet, so the oxide's metal ions at the cut face may be poorly described. ", "warnings": ["The first layer's atoms have moved sideways against one another by 1.0 Å in rms, so that layer has turned or rearranged under the rest of the film, and the results are for that structure. In PET-MAD this placing takes 0.64 J/m² to part, against a median of 0.63 for all 16.", "The first layer has been pulled out of shape. For 2 of its 12 Sn, the nearest atom of the film's other layers is 3.96 to 3.99 Å away, against 3.04 Å as it was laid. Parting the film just behind that layer wasn't calculated."]}, "run_times": ["search of a film's placings with PET-MAD (123 atoms): 208 s on 16 vCPUs (AMD EPYC).", "r²SCAN+rVV10 relaxation of a slab, 5 runs (48 to 123 atoms): 35 to 520 s each on 16 vCPUs (AMD EPYC)."]}